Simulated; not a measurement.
{"formula": "TiNb2Zn6", "space_group": "P6/mmm", "property": "orbital make-up of the electronic states", "method": {"name": "r²SCAN, with Löwdin's projections of the states", "program": "our DFT code", "known_error": "In our tests on 61 crystals, our DFT code and VASP agreed within 0.05 eV on a centre and 1 point on a share nine times in ten, but another choice of orbitals often changes a share by 10 to 60% of itself, and typically moves a centre by 0.1 eV, or by 0.3 for an early metal's d and 0.7 for a metal's p."}, "notes": ["Our DFT code projects the states on free atoms' orbitals, made orthogonal by Löwdin's method, and our own script averages over energy, so counts and shares are approximate.", "A shell's centre is the mean energy of the middle 80% of its filled states, over all its element's atoms, and its marks are the means around their 10% and 90% points. Its count includes its share of the bonds, so a formally empty shell has one too.", "In our tests against measurement (in arXiv:1505.05245 and arXiv:2007.11150), r²SCAN put the d states of Zn and Cd 1.6 to 3.2 eV too high.", "Energies are from the Fermi level, and states are counted down to −17 eV. A shell may have gaps between its marks, so its centre is a mean and needn't be a level. Weight in a distant band can pull a mark far out, and the centre too.", "Densities of states are of both spins, and are converged to about 5%, except beside narrow peaks and in dips. Those at the Fermi level are averaged over about 0.1 eV, so beside a steep edge they take in its tail.", "The rest of the states lies in shells that aren't named, such as most elements' outer s, or in no orbital, as between the atoms. Most metals' empty p shells aren't projected on, so their neighbours' counts and shares take in part of that weight."], "caution": "The crystal's structure or ground state is in some doubt; see the notes after the results.", "structure": {"cell": {"a": 7.299, "c": 2.951}, "sites": [["Ti", "1a", 0, 0, 0], ["Nb", "2c", "1/3", "2/3", 0], ["Zn", "6k", 0.3322, 0, 0.5]], "relaxed_in": "r²SCAN", "starting_structure": "a calculated one from the Alexandria database"}, "values": {"filled_shells": {"Ti 3d": {"electrons_per_atom": 3.2, "centre_eV": -1.33, "lower_mark_eV": -4.8, "upper_mark_eV": -0.2}, "Nb 4d": {"electrons_per_atom": 4.9, "centre_eV": -1.93, "lower_mark_eV": -5.6, "upper_mark_eV": -0.4}, "Zn 3d": {"electrons_per_atom": 9.9, "centre_eV": -7.32, "lower_mark_eV": -7.9, "upper_mark_eV": -6.7}}, "states_at_the_fermi_level_per_eV_per_atom": 0.42, "mean_states_per_eV_per_atom_in_ranges_from_the_fermi_level": {"−1.5 to 0 eV": 0.71, "−0.3 to 0 eV": 0.6, "0 to 0.3 eV": 0.39, "0 to 1.5 eV": 0.64}, "shares_at_the_fermi_level_percent": {"Nb 4d": 48, "Ti 3d": 35, "Zn 3d": 3, "the rest": 15}, "states_at_the_fermi_level_per_eV_per_atom_of_its_element": {"Ti 3d": 1.32, "Nb 4d": 0.91, "Zn 3d": 0.018}}, "ground_state": {"method": "r²SCAN", "program": "our DFT code", "energy_above_hull_meV_per_atom": 115, "magnetic_order": "ferromagnetic", "kind_of_order_is_decided_in_this_method": false}, "notes_on_the_results": {"notes": ["Within 1.5 eV of the Fermi level the density of states, per eV and atom and averaged over about 0.1 eV, is highest (1.08) at +1.00 eV. Within 1.5 eV of the Fermi level it is lowest (0.33) at +0.35 eV.", "The remaining notes are on the crystal's structure and ground state.", "The magnetic order is undecided, since the lowest states are too close to rank with confidence. DFT often gives a metal weak moments that the real one lacks, so this one's may not be real."]}, "run_times": {"this_property": ["Our DFT code, r²SCAN single point with density of states (9 atoms, 432 k-points, 2,662-point k-mesh for the density of states, spin-polarised): 45 s on 16 vCPUs (Intel Xeon)."]}}